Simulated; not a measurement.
{"formula": "Pb4Fe3O8Cl", "space_group": "P4/mmm", "property": "Bader charges", "method": {"name": "r²SCAN+U (U = 2.5 eV on Fe), with Bader's analysis of the density", "program": "our DFT code", "known_error": "In our tests on over 100 crystals, our DFT code's and VASP's mean charges of an element differed by 0.01 e in the median, and by about 0.3 e at most, in perchlorates, where our DFT code's match a calculation with all the electrons."}, "notes": ["Sites are numbered by element in the order of the structure's list, and are given only where an element's atoms differ by 0.05 e or more.", "A Bader charge is not an oxidation state: in a salt it's usually smaller, and in an alloy it also counts how the atoms share the space.", "Our own script averages the atoms' charges, and gives any maximum of the density on a bond between two like atoms of a non-metal or metalloid to those atoms.", "The values leave out spin–orbit coupling.", "The remaining notes are on the crystal's structure and ground state.", "In our tests on oxides, the gap in r²SCAN with a U missed measured ones by 0.5 eV on average, and was about as often too wide as too narrow.", "With spin–orbit coupling a gap in r²SCAN+U is usually too narrow, so it needn't be nearer the real one than the gap without.", "r²SCAN+U can choose the wrong magnetic order, or give one to a crystal that really has none."], "caution": "The crystal's structure or ground state is in some doubt; see the notes after the results.", "structure": {"cell": {"a": 3.926, "c": 15.362}, "sites": [["Pb", "2g", 0, 0, 0.1155], ["Pb", "2g", 0, 0, 0.3781], ["Fe", "1c", 0.5, 0.5, 0], ["Fe", "2h", 0.5, 0.5, 0.2552], ["O", "2f", 0, 0.5, 0], ["O", "2h", 0.5, 0.5, 0.1339], ["O", "4i", 0, 0.5, 0.2871], ["Cl", "1d", 0.5, 0.5, 0.5]], "relaxed_in": "r²SCAN+U (U = 2.5 eV on Fe)", "starting_structure": "a calculated one from the Materials Project"}, "values": {"mean_charges_e": {"Pb": 1.37, "Fe": 1.86, "O": -1.29, "Cl": -0.78}, "charges_of_unlike_sites_e": {"Pb1": 1.4, "Pb2": 1.34, "Fe1": 1.91, "Fe2": 1.83}, "mean_basin_volumes_Å3": {"Pb": 20.9, "Fe": 8.1, "O": 12.6, "Cl": 28.2}}, "ground_state": {"method": "r²SCAN+U", "program": "our DFT code", "energy_above_hull_meV_per_atom": 19, "magnetic_order": "antiferromagnetic"}, "notes_on_the_results": {"notes": ["The remaining notes are on the crystal's structure and ground state.", "The ground state's band edges weren't searched for again with spin–orbit coupling, so its gap with that may be too wide."]}, "run_times": {"this_property": ["Our DFT code, r²SCAN+U single point with Bader charges (32 atoms, 100 k-points, spin-polarised): 54 s on 16 vCPUs (AMD EPYC)."]}}